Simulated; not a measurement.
{"formula": "CeIn3Br6", "space_group": "P2_1/c", "property": "magnetic ordering temperature, exchange couplings and magnons", "method": {"name": "r²SCAN+U (U = 1 eV on Ce) fit to collinear orders' energies, with a classical Monte Carlo", "program": "The DFT code and UppASD 6.0.2", "known_error": "Our tests had too few crystals with such spins to give its error."}, "notes": ["These values belong to the calculated collinear order, which may well not be the real one, and another order would have others.", "The couplings are from the energies of collinear orders, with the relaxed crystal held. 13 runs were made, in cells of up to 40 atoms. The k-meshes have 8 to 12 points.", "The remaining notes are on the crystal's structure and ground state.", "In our tests on UO₂, CeO₂ and CeF₃, the gap in r²SCAN+U was about 1 to 3 eV too narrow (against the measured gaps in Chen and Kaltsoyannis, J. Phys. Chem. C 126, 11426, 2022; Lukens et al., Chemical Science, 2023; and Itoh et al., Journal of Luminescence, 2009).", "r²SCAN+U can choose the wrong magnetic order, or give one to a crystal that really has none."], "caution": "Some of these results are doubtful; see the notes after them.", "values": {"curie_temperature_K": null}, "structure": {"cell": {"a": 7.631, "b": 8.746, "c": 12.91, "beta": 120.7}, "sites": [["Ce", "2a", 0, 0, 0], ["In", "2d", 0.5, 0, 0.5], ["In", "4e", 0.3036, 0.0843, 0.7695], ["Br", "4e", 0.0818, 0.0684, 0.2426], ["Br", "4e", 0.2375, 0.7185, 0.0831], ["Br", "4e", 0.3691, 0.1607, 0.0446]], "relaxed_in": "r²SCAN+U (U = 1 eV on Ce)", "starting_structure": "a calculated one from the Alexandria database"}, "ground_state": {"method": "r²SCAN+U", "program": "dft", "energy_above_hull_meV_per_atom": 35, "magnetic_order": "ferromagnetic", "kind_of_order_is_decided_in_this_method": false}, "notes_on_the_results": {"notes": ["The fit is too poor for any of the figures below to be given as a value. Such a misfit comes from couplings of more than two spins, from orbitals that are filled differently in different orders, or from longer couplings than could be fitted.", "They are fitted to E = −Σ J e·e over pairs of unit vectors, so a positive J favours parallel spins. There are 4 couplings, out to 8.7 Å, which take in those of longer bonds. Of the couplings, 3 are too small to tell from none, and taken as none. The fit misses the energies by 0.01 meV per spin, where those energies span 0.03 meV per spin. The spins are Ce 1.0 μB, by the orders' net moments. Spin–orbit coupling is left out, and the functional describes the f moments of Ce badly, so what follows may be far from the truth.", "No coupling reaches 0.01 meV, so its spins are as good as free, and there are no values.", "The remaining notes are on the crystal's structure and ground state.", "The magnetic order is undecided, since the lowest states are too close to rank with confidence. The spins lie 7.6 Å or more apart and hardly couple, so they would be paramagnetic at all but the lowest temperatures."]}, "run_times": {"this_property": ["r²SCAN+U single point, 12 runs (spin-polarised): from 21 s to 2.0 min (both of those: 40 atoms, 9 k-points) on 16 vCPUs, summing to 14 min.", "r²SCAN+U single point (20 atoms, 12 k-points, spin-polarised): 2.3 min on 4 vCPUs (Intel Xeon).", "Together these used 4.0 vCPU-hours."]}}